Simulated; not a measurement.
{"formula": "YBiMg2O6", "space_group": "R3", "property": "large polarons", "method": {"name": "r²SCAN, by Fröhlich's model and Feynman's solution of it, from the band masses, the Born charges and the vibrations at Γ", "program": "dft", "known_error": "In our tests on six simple semiconductors and halides, the electrons' coupling lay within 20% of the value that follows from measurements in five (listed by Devreese, arXiv:cond-mat/0004497) and was half of it in CuCl (whose measured phonon we took from memory), and holes, edges of d or f bands and compounds of Pb, Bi or Po weren't tested."}, "notes": ["Spin–orbit coupling is left out. Where an edge is made of the levels of Bi, other than s levels, it can change that carrier's mass severalfold, and the other values change with the mass.", "Masses are in electron masses, at the polar phonons' energy from each band edge, and α is the Fröhlich coupling. The model leaves out short-range forces, which can trap a carrier whatever its α.", "Here k is in the reciprocal vectors of the cell that is given.", "The remaining notes are on the crystal's structure and ground state.", "The gap in r²SCAN is typically 20 to 30% too narrow, by our tests."], "values": {"electron_frohlich_coupling": 1.71, "electron_polaron_binding_meV": 121, "electron_polaron_mass_m_e": 0.84, "hole_frohlich_coupling": 6.16, "hole_polaron_binding_meV": null, "hole_polaron_mass_m_e": null, "mean_longitudinal_polar_phonon_meV": 69}, "structure": {"cell": {"a": 5.406, "c": 14.452}, "sites": [["Y", "3a", 0, 0, 0], ["Bi", "3a", 0, 0, 0.4885], ["Mg", "3a", 0, 0, 0.2814], ["Mg", "3a", 0, 0, 0.7844], ["O", "9b", 0.0056, 0.3105, 0.884], ["O", "9b", 0.028, 0.635, 0.0545]], "relaxed_in": "r²SCAN", "starting_structure": "a calculated one from the Alexandria database"}, "ground_state": {"method": "r²SCAN", "program": "dft", "energy_above_hull_meV_per_atom": 25, "magnetic_order": "none"}, "notes_on_the_results": {"notes": ["ε∞ is 4.19 and ε₀ is 12.6, and 1/ε∞ − 1/ε₀, as a mean over directions, is 0.159. The longitudinal polar modes that screen most lie between 40 and 81 meV.", "Electrons, at Γ: the conductivity mass is 0.61, and α uses ⟨√m⟩² = 0.57. Summed over the polar modes, α is 1.71, and with a mean phonon of 69 meV the length √(ħ/2mω) is 9.8 Å. The polaron is bound by 121 meV, and its mass is 0.84.", "Holes, at a point near k = (0.39, 0.17, 0.56): the conductivity mass is 7.6, and α uses ⟨√m⟩² = 7.5. Summed over the polar modes, α is 6.16, and with a mean phonon of 69 meV the length √(ħ/2mω) is 2.7 Å. The polaron is bound by 481 meV, and its mass is 65. By direction and band, the masses run from about 3.3 to 22 or more, so one mass stands for them only roughly. The polaron's binding and mass count as no value, since so strongly coupled a carrier may well trap itself and hop, which a large polaron's model doesn't describe. Many carriers would lie further from the edge than the band was followed, so the conductivity mass and the polaron's mass are rough.", "Each band within 0.12 eV of an edge is calculated out to 0.4 Å⁻¹ from it, and interpolated smoothly between the calculated directions. The conductivity mass is from the carriers' mean squared speed in those bands, by Boltzmann's weights. Their kT is set to two fifths of the phonons' energy, so that a parabolic band's current would be carried at that energy.", "For the coupling and the range of masses, a band is taken as a parabola in each direction, which understates α and the polaron's mass where it flattens further out. Where it doesn't reach the phonons' energy, the parabola is fitted where it comes nearest to that, and is rough. In the coupling, a split-off band counts by its Boltzmann factor at 300 K, or is left out if it's over 0.04 eV away and flat in some direction. A polaron's mass is the conductivity mass times the factor that Feynman's whole solution gives for the ellipsoid that best fits its band."]}, "run_times": {"this_property": ["r²SCAN DFPT Γ-point phonons, permittivity and Born charges with their ground state (10 atoms, 5×5×5 k-mesh, further k-points of its own for the field's response): 26 s on 16 vCPUs (AMD EPYC).", "r²SCAN single point with band energies, 2 runs (10 atoms, 98 k-points): 7 s (bands at 1 k-point) and 15 s (bands at 77 k-points) on 4 vCPUs (AMD EPYC).", "r²SCAN single point with band energies (10 atoms, 98 k-points, bands at 393 k-points): 16 s on 16 vCPUs (AMD EPYC).", "Together these used 13 vCPU-minutes."]}}